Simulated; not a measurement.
{"formula": "ScHfN2", "space_group": "R-3m", "property": "barrier to an atom's migration", "of": {"atom": "N", "mechanism": "interstitial", "path": "the easiest"}, "method": {"name": "r²SCAN in a supercell, on paths from nudged elastic bands in the learned potential PET-MAD", "program": "The DFT code, with UPET 0.3.1 and ASE 3.30 for the paths", "known_error": ""}, "notes": ["The barrier is the least energy, above the lowest form of one isolated interstitial, at which the hops that were found join into an endless path. The energy to make the interstitial, its binding to other defects, and zero-point motion are left out.", "The supercell has 64 atoms and repeats every 9.0 Å, with the crystal's lattice held. The interstitial is neutral, since the crystal is a metal.", "The potential's own figures and the hops' lengths come from structures that the learned potential PET-MAD relaxed and DFT didn't. The potential was trained on r²SCAN.", "Within one search, any second potential only recalculates the energies, with no atom moved, and its figures aren't given here.", "The search follows a limited number of forms and hops, and can miss a lower path.", "Fixed settings of the search for hops, unless a run says otherwise: BFGS relaxes the defect's forms to 0.015 eV/Å or for 150 steps, whichever comes first. Each hop is first relaxed halfway along, in up to 5 of the roomiest ways past the atoms in between. Only hops that may bear on a barrier, and a few more, get a band, by one of those ways. Another way gets one only if its middle lies below that band's top, so a lower way can be missed. A band starts with 5 to 9 images between its ends, and has springs of 1 eV/Å² and the improved tangent. FIRE moves it to 0.3 eV/Å or for 25 steps, and then, with its top image climbing and looser limits for the others, to 0.04 eV/Å or for 80 steps. A band that passes a resting place is split there. A top image that hasn't settled is then moved on its own, by BFGS. A hop is given up if its ends relax to other places, if over 0.12 eV/Å is left on its top image, or if an atom jumps over 2.2 Å between images. In a larger cell BFGS relaxes each form and saddle to 0.01 eV/Å or for 110 steps, with a saddle kept from moving along its unstable mode, or along its band if none is found. It counts as lost there if its fastest atom's distance to one of its 4 nearest neighbours changes by over 0.3 Å. Any band still running 120 minutes into the search is stopped, and so is any relaxation at 180 minutes.", "Fixed settings of the denser bands in PET-MAD: up to 12 hops that still have no saddle, and may decide the easiest path or the barrier that was asked for, get such bands from two starts, and keep the lower. Those have 7 to 35 images between their ends, whatever number the run has set, and springs of 5 eV/Å². FIRE moves them whole for up to 250 steps, and only then do their top images climb, by BFGS. They are given up 220 minutes into the search, and in this potential the search's other two limits on time are 180 minutes longer than usual.", "Fixed settings of DFT's correction of a hop: it takes up to 10 quasi-Newton steps, which start from the potential's force constants and move no atom over 0.2 Å. They end once the next is predicted to change the energy by under 0.02 eV, or 0.06 after the last that is allowed, and that change is added. A saddle whose first forces reach 0.15 eV/Å (rms) is also tested by a step off it, if any step is left.", "The values leave out spin–orbit coupling."], "caution": "Some of these results are doubtful; see the notes after them.", "structure": {"cell": {"a": 3.188, "c": 15.632}, "sites": [["Sc", "3a", 0, 0, 0], ["Hf", "3b", 0, 0, 0.5], ["N", "6c", 0, 0, 0.2484]], "relaxed_in": "r²SCAN", "starting_structure": "a calculated one, made by putting other elements into a structure from the Materials Project or the Crystallography Open Database and relaxing it with the learned potential PET-OMat"}, "values": {"barrier_eV": 1.07, "path_crosses_the_crystal": "in the ab plane", "hops_calculated_in_DFT": [{"between": "form C and form B", "atoms_move_by_Å": [1.97, 1.92], "saddle_above_the_lowest_form_eV": 1.07}, {"between": "form C and form B", "atoms_move_in_step": false, "atoms_move_by_Å": [1.95, 1.92], "saddle_above_the_lowest_form_eV": 1.1}, {"between": "form C and form A", "atoms_move_by_Å": [1.92, 0.83], "saddle_above_the_lowest_form_eV": 1.22}, {"between": "form C and form C", "atoms_move_by_Å": [1.99, 1.92], "saddle_above_the_lowest_form_eV": 1.22}, {"between": "form C and form A", "atoms_move_in_step": false, "atoms_move_by_Å": [2.4, 1.92], "saddle_above_the_lowest_form_eV": 1.22}, {"between": "form C and form C", "length_Å": 2.32, "saddle_above_the_lowest_form_eV": 1.22}, {"between": "form C and form A", "atoms_move_in_step": false, "atoms_move_by_Å": [1.94, 0.83], "saddle_above_the_lowest_form_eV": 1.22}, {"between": "form C and form B", "atoms_move_in_step": false, "atoms_move_by_Å": [1.97, 1.92], "saddle_above_the_lowest_form_eV": 1.22}, {"between": "form C and form A", "atoms_move_in_step": false, "atoms_move_by_Å": [1.99, 0.83], "saddle_above_the_lowest_form_eV": 1.23}], "energy_above_the_lowest_form_eV": {"form C": 0.0, "form B": 0.13, "form A": 0.65}, "neighbours_of_the_atom_that_moves_farthest": {"at_the_limiting_saddle": "3 Sc at 1.95 to 2.28 Å, 1 Hf at 1.98 Å and 1 N at 1.73 Å", "nearest_other_atom_there": "N at 2.35 Å", "nearest_Sc_there_had_they_not_moved": "1.83 to 2.37 Å", "nearest_Sc_when_it_is_on_its_lattice_site": "3 at 2.27 Å"}, "by_the_learned_potential_alone": {"barrier_without_size_correction_eV": null, "energies_along_the_limiting_hop_without_size_correction_eV": [0.15, 0.26, 0.15, 0.61, 0.24, 0.16, 0.07, 0.02, 0.08, 0.19, 0.18, 0.08, 0.06, 0.15, 0.12, 0.09, 0.22, 0.85, 0.3, 0.13], "limiting_hop_bows_by_Å": 0.6}}, "ground_state": {"method": "r²SCAN", "program": "dft", "energy_above_hull_meV_per_atom": 0, "magnetic_order": "none"}, "notes_on_the_results": {"notes": ["As the potential relaxes it in this supercell, without DFT, the interstitial can rest in several forms. Form A is at (0.57, 0.15, 0.04), with 2 Sc at 1.97 Å and 1 N at 1.36 Å. Form B, which is 0.12 eV higher, is at (0.33, 0.67, 0.29), with 3 Sc at 1.97 Å and 1 Hf at 1.98 Å. Form C, which is 0.12 eV higher, is at (0.00, 0.00, 0.12), with 1 Sc at 1.96 Å and 3 Hf at 2.00 Å.", "The potential's figures are counted from its own lowest form, which it puts 0.13 eV below the one that is lowest in r²SCAN.", "The path passes a resting place that DFT didn't calculate, and that the potential, on a structure that it alone relaxed, puts within 0.06 eV of the lowest form. If DFT had it lower than that form, the barrier would be higher by the difference.", "The barrier isn't corrected for the strain between the defect and its periodic copies, which is often worth 0.1 eV. The potential's correction, from a cell of 256 atoms (15.6 Å), wasn't applied, since the potential misses r²SCAN's energy for a form or saddle here by over 0.2 eV. With the larger cell's energies, the potential's own barrier would go from 0.85 to 1.10 eV. No elastic band was run there, and its forms and saddles were only relaxed again, so one of them may have turned into another.", "In the potential, and before any correction for the cell's size, the limiting hop has a resting place on the way, 0.83 eV below the saddle.", "On the potential's interstitial and saddle, r²SCAN found forces of 0.22 eV/Å (rms). Relaxing them in r²SCAN moved atoms by up to 0.11 Å. That took 1 step for the interstitial and 1 step for the saddle.", "Of 17 candidate hops, the potential has a finished band for 9. The search dropped 7 of the 17 beforehand, for lying over about 5 eV halfway or for sliding to another resting place. Those with no finished band include one from form C to form B, in which 2 atoms move, by 1.99 and 1.95 Å, whose roughly relaxed middle lies at 0.06 eV (though its saddle is probably over 0.13).", "Joining hops into one network in all three directions takes 1.22 eV, by a calculation that rests partly on structures which only the potential relaxed.", "The potential's own barrier has no value, since the interstitial's forms shift against each other by 0.29 eV between supercells of 64 and 256 atoms. Taken as they stand, its energies give 0.85 eV in this supercell."]}, "run_times": {"this_property": ["The learned potential PET-MAD, relaxations and nudged elastic bands for an interstitial's hops, then single points of the smaller cell in PET-OMat (65 atoms, at least 9 paths, minima and saddles relaxed again with 257 atoms): 4.1 h on 16 vCPUs (AMD EPYC).", "The learned potential PET-MAD, finite-difference Hessian to precondition DFT's steps, 12 runs (65 atoms): 36 to 73 s each on 4 vCPUs (AMD EPYC), summing to 12 min.", "r²SCAN single point, 33 runs (65 atoms, 108 k-points): 50 s to 6.5 min each on 16 vCPUs, summing to 1.8 h.", "Together these used 94 vCPU-hours."]}}